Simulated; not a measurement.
{"formula": "ZnSiF6", "space_group": "R-3", "property": "elastic stiffness", "method": {"name": "r²SCAN, from the stresses under strains of about 1% with the atoms relaxed, at 0 K", "program": "dft", "known_error": "In our tests of r²SCAN on semiconductors and insulators without moments, the bulk modulus was typically 6% from the measured one (167 crystals), and the shear modulus 4%, mostly too high (57)."}, "notes": ["The constants are the independent ones, in Voigt's notation, with x along a and y in the plane of a and b.", "The first three moduli are a polycrystal's, as Hill's means of Reuss's and Voigt's bounds, and they give the sound speeds and the Debye temperature. The hydrostatic bulk modulus is a single crystal's, in the limit of zero pressure. The minimum conductivity is Cahill's estimate of what vibrations alone would carry in the same solid fully disordered, at high temperature, and isn't the crystal's.", "An elastically stable crystal can still have unstable vibrations.", "The remaining notes are on the crystal's structure and ground state.", "The gap of a halide in r²SCAN is typically 25 to 35% too narrow, by our tests."], "caution": "Some of these results are doubtful; see the notes after them.", "values": {"bulk_modulus_GPa": 39.0, "shear_modulus_GPa": 39.1, "young_modulus_GPa": 87.9, "poisson_ratio": 0.12, "elastically_stable": true, "elastic_constants_GPa": {"C11": 77.9, "C12": -9.7, "C13": 34.4, "C33": 122, "C44": 56.8, "C14": -23.2, "C15": -11.8}, "density_g_per_cm3": 3.9, "hydrostatic_bulk_modulus_GPa": 34.1, "bulk_modulus_bounds_GPa": [34.1, 44.0], "shear_modulus_bounds_GPa": [32.1, 46.1], "universal_anisotropy_index": 2.5, "bulk_over_shear_modulus": 1.0, "young_moduli_along_x_y_z_GPa": [55.3, 55.3, 87.3], "linear_compressibilities_along_x_y_z_per_TPa": [14.7, 14.7, -0.1], "longitudinal_sound_speed_km_per_s": 4.84, "transverse_sound_speed_km_per_s": 3.17, "mean_sound_speed_km_per_s": 3.47, "debye_temperature_K": 464, "minimum_lattice_thermal_conductivity_W_per_m_K": 1.3}, "structure": {"cell": {"a": 4.873, "c": 12.89}, "sites": [["Zn", "3a", 0, 0, 0], ["Si", "3b", 0, 0, 0.5], ["F", "18f", 0.0342, 0.4015, 0.2424]], "relaxed_in": "r²SCAN", "starting_structure": "a calculated one, made by putting other elements into a structure from the Materials Project or the Crystallography Open Database and relaxing it with the learned potential PET-OMat"}, "ground_state": {"method": "r²SCAN", "program": "dft", "energy_above_hull_meV_per_atom": 0, "magnetic_order": "none"}, "notes_on_the_results": {"notes": ["The crystal is so anisotropic that its polycrystal's shear modulus, and what follows from that, is only a rough guide."]}, "run_times": {"this_property": ["r²SCAN relaxation in a fixed cell for the elastic constants, 4 runs (8 atoms, 6×6×6 k-mesh, 4 steps): 9 to 11 s each on 16 vCPUs (AMD EPYC), summing to 39 s.", "r²SCAN relaxation in a fixed cell for the elastic constants (8 atoms, 6×6×6 k-mesh, 1 step): 7 s on 4 vCPUs (AMD EPYC).", "Together these used 11 vCPU-minutes."]}}